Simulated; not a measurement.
{"material": "amorphous SiO₂/largely crystalline HfO₂ with an oxide layer of 50% Ga and 50% Ti", "family": "dipole layers between amorphous silica and largely crystalline hafnia", "design": {"dopant": "Ga", "codopant": "Ti", "share": 50}, "added_cations_1e14_per_cm2": {"Ga": 3.63, "Ti": 3.63}, "method": "Learned potentials made this structure. NEP89 quenched the two films, and PET-MAD relaxed them, and then, with every mass set to 25 u, melted the middle of the stack at 5000 K, held it at 3200 K for 4.5 ps, cooled it to 1400 K in 9 ps and then to 100 K, and relaxed it. r²SCAN at 500 eV (PAW, Γ point, dipole correction) then relaxed it for up to 12 steps, towards 0.12 eV/Å. Atoms tagged 0 stayed where the potentials put them, and those tagged 2 moved as one body. The undoped stacks' and crystalline oxides' values were calculated beforehand in the DFT code, with the same PAW files. A threshold shift is the vacuum step of a blank, which is the same stack with a layer of HfO₂, less this stack's.", "check_against_measurements": "This method missed its check: for six elements, differences between mean shifts were 0.32 V off, where 0.25 was allowed and predicting no change gives 0.44. That supports a large change's direction, and not its size. The other quantities are unchecked. No measured shift was compared for Ga. Measured with Ti alone, in other stacks: about +0.25 V for 1 nm of its oxide (Maeng et al., Applied Physics Letters 96, 082905, 2010).", "limits": "There is no silicon channel, gate metal or fixed charge, and the layer was put at the interface by hand. The potentials have no explicit long-range electrostatics. PET-MAD's energies favour large dipoles more than r²SCAN's do, so it probably exaggerates differences between layers. The slab's free faces can set its gap. The melt's height is fixed by an assumed volume for each oxide, which the added thickness mostly repeats.", "note": "This is one small glass. Its step scatters from glass to glass by 0.6 to 1.2 V, depending on the layer, so only the mean of many is a prediction. A state's shares are as the DFT code divides it among the atoms, and another division would give other shares.", "zero_of_the_shifts": "The blank only adds HfO₂ to HfO₂, which should shift nothing, yet its vacuum step lies 0.26 ± 0.05 V from that of the stack with no layer, for an unknown cause. So the zero of these shifts is unsure by about that much, and those from the blank were mostly more negative than the measured ones.", "threshold_shift_of_all_cells_V": {"mean": 0.102, "standard_error": 0.063, "cells": 127, "mean_from_the_stack_with_no_layer": 0.364}, "r2SCAN": {"vacuum_step_hafnia_less_silica_eV": -1.812, "slab_gap_eV": 3.292, "highest_filled_state_shares": {"O": 0.95, "Si": 0.0, "Hf": 0.04, "Ga": 0.01, "Ti": 0.0}, "lowest_empty_state_shares": {"O": 0.21, "Si": 0.0, "Hf": 0.04, "Ga": 0.0, "Ti": 0.75}, "threshold_shift_V": 0.71, "largest_force_left_eV_per_angstrom": 0.054, "dopants": {"Ga": {"effective_coordination_number": 3.66, "oxygen_bond_angstrom": 1.852, "share_of_its_oxygens_on_Si": 0.57, "share_of_its_oxygens_on_Hf": 0.43}, "Ti": {"effective_coordination_number": 4.74, "oxygen_bond_angstrom": 1.893, "share_of_its_oxygens_on_Si": 0.16, "share_of_its_oxygens_on_Hf": 0.74}}, "Si_O_Si_bridges": 40, "oxygens_on_one_Si": 16, "O_O_bonds": 0}, "structure_from_the_learned_potentials": {"cell_angstrom": [10.5, 10.5, 29.0], "elements": "O Si O Si O O Si Si O Si O Si O O O O Si O O O O Si Si O O O Si O O O O O Si O O O O Si O O O O Si O O Si Si Si O O O Si O O Si O O O O O O Si Si O O O O O Si Si Si Si O O O O O Hf O Hf O Hf O O O O Hf O O O Hf O O O Hf Hf O O O O O Hf O O O Hf O O O O O Hf Hf Hf Hf Hf Hf O O Hf O O O O Hf Hf O Hf O O Hf O Hf O O O O Hf Hf Hf O O O O O O Ga O O O Ga O Ti Ga Ti O O Ti Ga O O Ti O O O O", "tags": "1100011110000011101010000110011010101000100101000000110010011111111111001212111211112212122112111112212212221221121221222122121222221111221212111111111111111111111111", "positions_angstrom": [[2.989, 2.476, 12.307], [6.811, 1.185, 10.746], [5.775, 4.204, 5.664], [0.482, 7.724, 6.307], [7.397, 4.171, 7.674], [2.036, 3.619, 9.994], [3.791, 1.13, 11.788], [5.25, 10.123, 13.892], [4.234, 2.529, 15.059], [7.151, 4.893, 6.227], [1.87, 5.605, 8.543], [2.647, 4.184, 8.553], [4.549, 8.046, 6.565], [10.038, 4.964, 7.539], [6.863, 2.464, 9.732], [7.088, 5.097, 10.287], [6.463, 6.529, 9.919], [0.224, 9.252, 5.763], [7.616, 7.677, 9.823], [6.677, 8.81, 7.678], [6.381, 0.644, 14.381], [1.114, 0.074, 6.216], [10.056, 5.0, 5.908], [2.691, 8.866, 8.468], [0.391, 0.531, 7.584], [3.612, 4.57, 13.62], [4.052, 6.165, 16.622], [0.072, 7.45, 7.883], [1.223, 1.496, 5.434], [10.412, 5.529, 10.077], [0.116, 0.84, 12.326], [8.544, 4.627, 5.403], [2.74, 9.344, 10.062], [0.797, 4.043, 5.427], [9.342, 4.727, 16.105], [3.434, 2.932, 5.718], [6.887, 10.261, 9.957], [5.918, 7.465, 7.196], [4.088, 4.281, 7.818], [10.306, 6.548, 5.425], [3.875, 0.214, 13.138], [8.363, 1.619, 7.769], [0.286, 5.98, 8.563], [10.164, 3.26, 11.34], [2.669, 10.062, 6.269], [10.249, 8.63, 14.537], [9.507, 0.617, 8.391], [7.537, 9.067, 9.024], [5.611, 6.534, 8.489], [2.092, 7.518, 6.255], [8.942, 9.605, 8.496], [4.738, 3.371, 6.621], [8.094, 1.457, 11.708], [9.885, 1.17, 9.839], [7.131, 2.637, 8.158], [1.788, 3.089, 7.681], [0.11, 7.172, 15.095], [5.706, 2.26, 7.392], [6.842, 6.506, 6.259], [3.661, 7.609, 13.088], [3.062, 0.429, 10.502], [9.689, 1.7, 11.353], [4.76, 8.03, 11.997], [5.648, 6.812, 11.341], [4.307, 4.408, 11.052], [1.354, 8.948, 10.792], [4.59, 9.33, 15.156], [5.373, 1.41, 11.461], [3.125, 4.132, 12.103], [0.757, 4.328, 10.82], [1.808, 2.898, 6.043], [3.081, 8.616, 6.903], [0.208, 3.101, 17.964], [2.035, 8.919, 23.593], [5.673, 0.027, 19.849], [5.535, 8.917, 23.589], [0.442, 0.312, 17.776], [0.478, 6.656, 19.406], [9.126, 5.895, 19.868], [3.786, 2.519, 23.155], [2.081, 5.315, 19.95], [0.634, 5.331, 15.684], [8.737, 1.255, 17.971], [3.658, 5.3, 17.982], [3.788, 3.989, 21.764], [7.288, 3.988, 21.773], [5.526, 9.213, 18.23], [2.044, 6.476, 23.537], [1.937, 0.132, 19.915], [0.285, 3.992, 21.776], [7.285, 2.515, 23.159], [4.606, 7.479, 17.408], [5.477, 5.266, 19.853], [9.035, 6.475, 23.544], [3.855, 6.683, 19.536], [0.056, 1.622, 19.415], [2.14, 3.944, 16.375], [8.964, 10.432, 19.926], [2.865, 6.519, 15.613], [2.039, 3.668, 23.585], [7.289, 1.262, 21.573], [2.883, 8.403, 14.784], [3.794, 6.517, 21.579], [0.278, 1.266, 21.578], [7.312, 4.88, 18.131], [5.538, 5.106, 22.061], [0.283, 9.237, 21.779], [7.288, 6.515, 21.582], [9.5, 8.735, 13.113], [3.784, 9.237, 21.772], [9.033, 3.666, 23.593], [5.432, 3.903, 18.119], [8.71, 3.432, 17.366], [3.787, 7.768, 23.166], [3.662, 1.352, 19.446], [0.285, 7.77, 23.172], [9.035, 5.107, 22.069], [1.9, 2.608, 19.666], [5.537, 1.223, 23.525], [7.286, 7.767, 23.169], [3.784, 1.262, 21.573], [7.62, 8.129, 18.335], [7.288, 9.234, 21.774], [5.537, 6.473, 23.538], [8.973, 9.628, 17.94], [0.284, 2.519, 23.163], [2.049, 8.944, 16.589], [5.536, 10.351, 22.056], [0.288, 6.518, 21.587], [9.033, 8.918, 23.597], [2.034, 10.354, 22.062], [5.533, 3.665, 23.586], [7.249, 6.463, 19.422], [0.885, 5.623, 17.766], [6.322, 3.913, 13.243], [8.814, 2.814, 19.767], [2.034, 1.227, 23.53], [9.034, 10.355, 22.062], [7.356, 1.445, 19.523], [2.038, 5.108, 22.063], [5.5, 7.836, 19.749], [9.032, 1.224, 23.536], [3.661, 2.806, 18.035], [5.205, 5.156, 16.065], [1.716, 4.945, 11.976], [9.639, 9.618, 15.765], [6.04, 4.451, 11.572], [5.642, 2.538, 19.551], [8.88, 1.959, 15.646], [4.054, 8.604, 10.657], [0.398, 9.559, 12.197], [6.916, 10.303, 17.22], [2.266, 2.882, 14.839], [10.376, 0.914, 15.935], [1.815, 9.438, 18.231], [10.464, 8.39, 18.514], [2.284, 7.897, 19.322], [5.06, 3.965, 14.542], [7.17, 1.178, 15.907], [3.737, 10.23, 18.168], [1.228, 9.249, 13.978], [1.965, 3.927, 18.289], [0.947, 3.947, 14.253], [1.471, 1.367, 15.292], [6.676, 2.707, 16.939], [5.788, 9.079, 12.737]]}, "structure_after_r2SCAN": {"cell_angstrom": [10.5, 10.5, 29.0], "elements": "O Si O Si O O Si Si O Si O Si O O O O Si O O O O Si Si O O O Si O O O O O Si O O O O Si O O O O Si O O Si Si Si O O O Si O O Si O O O O O O Si Si O O O O O Si Si Si Si O O O O O Hf O Hf O Hf O O O O Hf O O O Hf O O O Hf Hf O O O O O Hf O O O Hf O O O O O Hf Hf Hf Hf Hf Hf O O Hf O O O O Hf Hf O Hf O O Hf O Hf O O O O Hf Hf Hf O O O O O O Ga O O O Ga O Ti Ga Ti O O Ti Ga O O Ti O O O O", "tags": "1100011110000011101010000110011010101000100101000000110010011111111111001212111211112212122112111112212212221221121221222122121222221111221212111111111111111111111111", "positions_angstrom": [[3.054, 2.345, 12.273], [6.864, 1.135, 10.774], [5.775, 4.204, 5.664], [0.482, 7.724, 6.307], [7.397, 4.171, 7.674], [2.046, 3.569, 9.978], [3.854, 0.989, 11.778], [5.213, 9.806, 13.858], [4.395, 2.272, 14.741], [7.151, 4.893, 6.227], [1.87, 5.605, 8.543], [2.647, 4.184, 8.553], [4.549, 8.046, 6.565], [10.038, 4.964, 7.539], [6.852, 2.476, 9.773], [7.225, 5.08, 10.161], [6.501, 6.475, 9.889], [0.224, 9.252, 5.763], [7.6, 7.685, 9.834], [6.677, 8.81, 7.678], [6.416, 0.207, 14.405], [1.114, 0.074, 6.216], [10.056, 5.0, 5.908], [2.691, 8.866, 8.468], [0.391, 0.531, 7.584], [3.972, 4.497, 13.341], [4.314, 5.612, 16.487], [0.072, 7.45, 7.883], [1.223, 1.496, 5.434], [10.45, 5.478, 10.088], [0.132, 0.671, 12.314], [8.544, 4.627, 5.403], [2.75, 9.262, 10.056], [0.797, 4.043, 5.427], [9.63, 4.172, 15.968], [3.434, 2.932, 5.718], [6.901, 10.268, 9.93], [5.918, 7.465, 7.196], [4.088, 4.281, 7.818], [10.306, 6.548, 5.425], [3.919, 0.057, 13.11], [8.363, 1.619, 7.769], [0.286, 5.98, 8.563], [10.26, 3.183, 11.41], [2.669, 10.062, 6.269], [10.419, 8.171, 14.444], [9.507, 0.617, 8.391], [7.537, 9.067, 9.024], [5.611, 6.534, 8.489], [2.092, 7.518, 6.255], [8.942, 9.605, 8.496], [4.738, 3.371, 6.621], [8.154, 1.404, 11.704], [9.905, 1.178, 9.829], [7.131, 2.637, 8.158], [1.788, 3.089, 7.681], [0.461, 6.714, 14.886], [5.706, 2.26, 7.392], [6.842, 6.506, 6.259], [3.614, 7.304, 12.935], [3.107, 0.33, 10.495], [9.762, 1.626, 11.372], [4.726, 7.801, 11.898], [5.612, 6.618, 11.249], [4.392, 4.114, 10.799], [1.368, 8.854, 10.772], [4.518, 8.926, 15.035], [5.426, 1.304, 11.47], [3.256, 3.993, 11.949], [0.806, 4.287, 10.845], [1.808, 2.898, 6.043], [3.081, 8.616, 6.903], [0.412, 2.505, 17.876], [2.286, 8.211, 23.486], [5.943, -0.635, 19.779], [5.786, 8.209, 23.482], [0.709, -0.3, 17.727], [0.727, 6.002, 19.316], [9.373, 5.235, 19.749], [4.037, 1.812, 23.048], [2.338, 4.628, 19.826], [0.921, 4.823, 15.555], [9.018, 0.64, 17.876], [3.929, 4.695, 17.818], [4.039, 3.281, 21.657], [7.538, 3.28, 21.666], [5.767, 8.583, 18.172], [2.295, 5.768, 23.43], [2.206, -0.533, 19.845], [0.536, 3.284, 21.669], [7.536, 1.807, 23.052], [4.844, 6.916, 17.294], [5.721, 4.593, 19.74], [9.286, 5.767, 23.437], [4.106, 6.016, 19.434], [0.274, 1.01, 19.338], [2.322, 3.349, 16.257], [9.203, 9.783, 19.822], [3.069, 5.949, 15.534], [2.29, 2.96, 23.478], [7.54, 0.555, 21.466], [2.897, 7.856, 14.706], [4.045, 5.81, 21.472], [0.529, 0.558, 21.471], [7.55, 4.274, 17.993], [5.789, 4.399, 21.954], [0.534, 8.53, 21.672], [7.539, 5.808, 21.475], [9.611, 8.394, 13.072], [4.035, 8.529, 21.665], [9.284, 2.959, 23.486], [5.662, 3.269, 18.0], [8.962, 2.869, 17.203], [4.038, 7.061, 23.058], [3.9, 0.731, 19.336], [0.536, 7.063, 23.065], [9.286, 4.4, 21.962], [2.141, 1.948, 19.53], [5.788, 0.516, 23.418], [7.536, 7.06, 23.062], [4.035, 0.555, 21.466], [7.86, 7.493, 18.246], [7.538, 8.527, 21.668], [5.788, 5.765, 23.431], [9.213, 8.981, 17.876], [0.535, 1.812, 23.056], [2.219, 8.328, 16.573], [5.787, 9.643, 21.949], [0.538, 5.81, 21.48], [9.284, 8.211, 23.49], [2.285, 9.647, 21.955], [5.784, 2.958, 23.478], [7.5, 5.812, 19.313], [1.128, 5.03, 17.658], [6.521, 3.605, 12.894], [9.05, 2.142, 19.741], [2.285, 0.52, 23.422], [9.285, 9.647, 21.956], [7.591, 0.802, 19.406], [2.289, 4.4, 21.956], [5.741, 7.168, 19.663], [9.282, 0.517, 23.429], [3.895, 2.19, 17.904], [5.496, 4.689, 15.873], [1.86, 4.868, 11.952], [9.82, 9.041, 15.751], [6.173, 4.062, 11.186], [5.861, 1.886, 19.43], [9.085, 1.377, 15.557], [4.052, 8.48, 10.601], [0.446, 9.393, 12.217], [7.144, 9.725, 17.194], [2.462, 2.331, 14.675], [10.59, 0.353, 15.96], [2.034, 8.785, 18.224], [10.706, 7.76, 18.479], [2.528, 7.226, 19.276], [5.303, 3.699, 14.22], [7.382, 0.585, 15.859], [3.988, 9.611, 18.099], [1.337, 8.932, 13.938], [2.193, 3.305, 18.148], [1.255, 3.525, 14.086], [1.624, 0.866, 15.21], [6.928, 2.09, 16.899], [5.749, 8.82, 12.666]]}, "run_times": ["melt and quench of 2 cells with the learned potential PET-MAD, 64 runs (166 atoms): 3,446 to 5,649 s each on 4 vCPUs (AMD EPYC).", "r²SCAN relaxation, 128 runs (166 atoms): 92 to 744 s each on 16 vCPUs (AMD EPYC, Intel Xeon).", "HSE06 single point, 4 runs (166 atoms): 446 to 1,304 s each on 16 vCPUs (AMD EPYC, Intel Xeon)."]}